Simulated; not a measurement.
{"formula": "Mg8AuGa2", "space_group": "Immm", "property": "relaxed structure and formation energy", "method": {"name": "r²SCAN", "program": "dft", "known_error": "On alloys and other crystals with few anions or none in our tests, it missed measured formation enthalpies by 0.05 eV per atom and volumes by 1.5% on average. Its competing phases and elements may have used any of our builds. Put on one zero, their energies agreed within 0.13 meV per atom in nine of ten, but about one magnetic run in fifty ended in another state."}, "notes": ["A learned potential took the relaxation's first steps, and DFT finished it. No distortion of lower symmetry was looked for, except any that an order of spins or orbitals brings, so the crystal may be unstable against one.", "The values with spin–orbit coupling rest on a further run, with no atom moved. All the others leave it out.", "The hull is built from a list of measured and predicted phases of these elements, in the same method. Most of those were relaxed by a learned potential and then loosely by DFT, which in a few left the potential's cell as it was.", "In our tests the cohesive energies of 22 transition metals missed by 0.4 eV per atom on average, and a compound carries its elements' errors in proportion.", "The states at the Fermi level are averaged over about 0.1 eV.", "A label such as Mg1 counts that element's sites, in the structure's order.", "The formation energy is relative to hcp Mg, fcc Au and α-Ga.", "Our list of phases has no other structure of this formula, so none was compared."], "values": {"formation_energy_eV_per_atom": -0.205, "energy_above_hull_meV_per_atom": 43, "cohesive_energy_eV_per_atom": 2.28, "band_gap_eV": 0.0, "states_at_fermi_level_per_eV_per_atom": 0.29, "unenhanced_sommerfeld_coefficient_mJ_per_K2_per_mol_of_atoms": 0.67, "density_g_per_cm3": 4.05, "volume_Å3_per_atom": 19.77, "magnetic_order": "none", "formation_energy_with_spin_orbit_eV_per_atom": -0.211, "band_gap_with_spin_orbit_eV": 0.0, "states_at_fermi_level_with_spin_orbit_per_eV_per_atom": 0.28, "dimensions_of_bonding": 3, "is_polar": false, "nearest_neighbours_Å": {"Mg–Au": 2.79, "Mg–Ga": 2.82, "Mg–Mg": 2.94}, "neighbours": {"Mg1": "2 Ga at 2.91 Å, 7 Mg (2 at 2.94, 4 at 3.08 and 1 at 3.10 Å) and 2 Au at 3.00 Å", "Mg2": "8 Mg (2 at 2.94, 4 at 2.97 and 2 at 3.00 Å), 2 Ga at 3.13 Å and 2 Au at 3.19 Å", "Mg3": "1 Au at 2.79 Å, 3 Ga (2 at 2.82 and 1 at 2.96 Å) and 6 Mg at 2.97 to 3.20 Å", "Au": "12 Mg (4 at 2.79, 4 at 3.00 and 4 at 3.19 Å) [cuboctahedron]", "Ga": "10 Mg at 2.82 to 3.13 Å"}, "lowest_mixture_of_other_formulas": [{"formula": "Mg5Ga2", "space_group": "Ibam", "share_of_atoms": 0.636, "formation_energy_eV_per_atom": -0.142, "structure_is_from": "the Materials Project"}, {"formula": "Mg3Au", "space_group": "P6_3cm", "share_of_atoms": 0.364, "formation_energy_eV_per_atom": -0.434, "structure_is_from": "the Materials Project"}], "energy_above_that_mixture_meV_per_atom": 43}, "structure": {"cell": {"a": 4.575, "b": 6.964, "c": 13.65}, "sites": [["Mg", "4g", 0, 0.2776, 0], ["Mg", "4i", 0, 0, 0.1624], ["Mg", "8l", 0, 0.2299, 0.3485], ["Au", "2b", 0, 0.5, 0.5], ["Ga", "4j", 0.5, 0, 0.3193]], "relaxed_in": "r²SCAN", "before_relaxation": {"source": "a calculated one from the Alexandria database", "space_group": "Immm", "cell": {"a": 4.698, "b": 6.89, "c": 13.81}, "sites": [["Mg", "4g", 0, 0.2737, 0], ["Mg", "4i", 0, 0, 0.1669], ["Mg", "8l", 0, 0.2285, 0.3514], ["Au", "2b", 0, 0.5, 0.5], ["Ga", "4j", 0.5, 0, 0.3173]]}}, "notes_on_the_results": {"notes": ["No moments survive from a start with parallel spins."]}, "run_times": {"relaxation_and_ground_state": ["The learned potential PET-MAD, first guess at the structure, which DFT may not use (11 atoms): 12 s on 4 vCPUs (AMD EPYC).", "r²SCAN single point, 4 runs (11 atoms): from 6 s (144 k-points, light settings) to 35 s (432 k-points) on 4 vCPUs, summing to 72 s.", "r²SCAN relaxation, 2 runs (11 atoms): 8 s (192 k-points, 5 steps) and 16 s (432 k-points, 6 steps) on 16 vCPUs (AMD EPYC).", "r²SCAN single point with band energies (11 atoms, 192 k-points, bands at 175 k-points): 10 s on 16 vCPUs (AMD EPYC).", "r²SCAN single point with density of states (11 atoms, 135 k-points, 1,080-point k-mesh for the density of states): 10 s on 16 vCPUs (AMD EPYC).", "r²SCAN+SOC single point with density of states (11 atoms, 135 k-points, 1,080-point k-mesh for the density of states): 29 s on 16 vCPUs (AMD EPYC).", "Together these used 25 vCPU-minutes."]}}